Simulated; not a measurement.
{"series": "The ions of NbX2, in the gas", "what_changes": "the ligand X", "about": "These values are gathered from the members' own records, and the series may have further members that aren't given here. A pair of members is compared in the methods that have both. The methods disagree on it if two put it in opposite orders, each by more than any stated margin, and it's otherwise too close to tell if one is within that margin. Signs are counted likewise. A percentage is null where the mean size is within the margin. Agreement between methods doesn't show that they're right.", "quantities": [{"quantity": "the vertical ionisation energy, in eV", "methods_and_checks": ["Single points in PySCF, in a triple-zeta basis with diffuse functions (quadruple zeta for CCSD(T)), on ωB97X-D3(BJ) structures, with a shared spin–orbit shift and, unless the value is vertical, zero-point energy. A member may never have been made. The check that follows covers only the members that are marked as within it. On 24 measured vertical ionisation energies of transition metals' compounds (d⁰ and d¹⁰ halides and oxides, metallocenes and two carbonyls), ωB97M-V is off by a mean of 0.22 eV (2.3%), which passes the limit of 5% that was set beforehand, as do its trends."], "members": [{"member": "NbH2 (X = H)", "note": "The lowest state of NbH2⁺ at the neutral's structure differs from the neutral's by more than one electron's orbital, so a spectrum's first strong band may be another's.", "ωB97M-V": 7.53, "PBE0-D3(BJ)": 7.64, "r²SCAN-D4": 7.7, "B2GP-PLYP-D3(BJ)": 7.55, "CCSD(T)": 7.58}, {"member": "NbMe2 (X = Me)", "ωB97M-V": 6.84, "PBE0-D3(BJ)": 6.9, "r²SCAN-D4": 6.87, "B2GP-PLYP-D3(BJ)": 6.84, "CCSD(T)": 6.92}, {"member": "NbF2 (X = F)", "ωB97M-V": 8.06, "PBE0-D3(BJ)": 8.29, "r²SCAN-D4": 8.46, "B2GP-PLYP-D3(BJ)": 8.2, "CCSD(T)": 8.28}, {"member": "NbCl2 (X = Cl)", "ωB97M-V": 8.22, "PBE0-D3(BJ)": 8.33, "r²SCAN-D4": 8.46, "B2GP-PLYP-D3(BJ)": 8.3, "CCSD(T)": 8.41}, {"member": "NbBr2 (X = Br)", "ωB97M-V": 8.17, "PBE0-D3(BJ)": 8.22, "r²SCAN-D4": 8.31, "B2GP-PLYP-D3(BJ)": 8.18, "CCSD(T)": 8.31}, {"member": "NbI2 (X = I)", "ωB97M-V": 8.03, "PBE0-D3(BJ)": 7.99, "r²SCAN-D4": 8.0, "B2GP-PLYP-D3(BJ)": 7.92, "CCSD(T)": 8.06}, {"member": "Nb(NH2)2 (X = NH2, amido)", "ωB97M-V": 6.65, "PBE0-D3(BJ)": 6.79, "r²SCAN-D4": 6.73, "B2GP-PLYP-D3(BJ)": 6.74, "CCSD(T)": 6.86}, {"member": "Nb(NMe2)2 (X = NMe2, dimethylamido)", "ωB97M-V": 6.0, "PBE0-D3(BJ)": 5.96, "r²SCAN-D4": 5.85, "B2GP-PLYP-D3(BJ)": 5.83, "CCSD(T)": 5.92}, {"member": "Nb(NEt2)2 (X = NEt2, diethylamido)", "ωB97M-V": 5.9, "PBE0-D3(BJ)": 5.86, "r²SCAN-D4": 5.77, "B2GP-PLYP-D3(BJ)": 5.74}, {"member": "Nb(OH)2 (X = OH, hydroxo)", "ωB97M-V": 6.97, "PBE0-D3(BJ)": 7.18, "r²SCAN-D4": 7.39, "B2GP-PLYP-D3(BJ)": 7.11, "CCSD(T)": 7.22}, {"member": "Nb(OMe)2 (X = OMe, methoxo)", "ωB97M-V": 6.65, "PBE0-D3(BJ)": 6.82, "r²SCAN-D4": 7.01, "B2GP-PLYP-D3(BJ)": 6.73, "CCSD(T)": 6.87}, {"member": "Nb(OEt)2 (X = OEt, ethoxo)", "ωB97M-V": 6.57, "PBE0-D3(BJ)": 6.72, "r²SCAN-D4": 6.92, "B2GP-PLYP-D3(BJ)": 6.64, "CCSD(T)": 6.79}, {"member": "Nb(SH)2 (X = SH, sulfanyl)", "ωB97M-V": 7.65, "PBE0-D3(BJ)": 7.71, "r²SCAN-D4": 7.69, "B2GP-PLYP-D3(BJ)": 7.66, "CCSD(T)": 7.78}], "agreement": {"margin": 0.05, "all methods": {"on_each_member's_sign": {"agree": 13, "disagree": 0}, "on_each_pair's_order": {"agree": 69, "disagree": 3, "too_close_to_tell": 6}}, "PBE0-D3(BJ) against ωB97M-V": {"on_each_member's_sign": {"agree": 13, "disagree": 0}, "on_each_pair's_order": {"agree": 73, "disagree": 1, "too_close_to_tell": 4}, "mean_difference": 0.09, "mean_absolute_difference_as_percent_of_the_mean_size": 1.5, "mean_absolute_difference_in_changes_between_members_as_percent_of_their_mean_size": 11.2}, "r²SCAN-D4 against ωB97M-V": {"on_each_member's_sign": {"agree": 13, "disagree": 0}, "on_each_pair's_order": {"agree": 69, "disagree": 3, "too_close_to_tell": 6}, "mean_difference": 0.148, "mean_absolute_difference_as_percent_of_the_mean_size": 2.7, "mean_absolute_difference_in_changes_between_members_as_percent_of_their_mean_size": 24.2}, "B2GP-PLYP-D3(BJ) against ωB97M-V": {"on_each_member's_sign": {"agree": 13, "disagree": 0}, "on_each_pair's_order": {"agree": 74, "disagree": 0, "too_close_to_tell": 4}, "mean_difference": 0.0154, "mean_absolute_difference_as_percent_of_the_mean_size": 1.2, "mean_absolute_difference_in_changes_between_members_as_percent_of_their_mean_size": 12.2}, "CCSD(T) against ωB97M-V": {"on_each_member's_sign": {"agree": 12, "disagree": 0}, "on_each_pair's_order": {"agree": 61, "disagree": 0, "too_close_to_tell": 5}, "mean_difference": 0.138, "mean_absolute_difference_as_percent_of_the_mean_size": 2.1, "mean_absolute_difference_in_changes_between_members_as_percent_of_their_mean_size": 12.8}}}, {"quantity": "the adiabatic ionisation energy, in eV", "methods_and_checks": ["Single points in PySCF, in a triple-zeta basis with diffuse functions (quadruple zeta for CCSD(T)), on ωB97X-D3(BJ) structures, with a shared spin–orbit shift and, unless the value is vertical, zero-point energy. A member may never have been made. Each ion has the lowest form that any start reached. Other isomers weren't searched for, and may lie lower. The check that follows covers only the members that are marked as within it. On 23 measured adiabatic ionisation energies of transition metals' compounds (small oxides, carbonyls, Cp compounds and three monofluorides), ωB97M-V is off by a mean of 0.22 eV (2.9%), which passes the limit of 5% that was set beforehand, as do its trends."], "members": [{"member": "NbH2 (X = H)", "note": "NbH2⁺ has 1 new H–H contact at a bonding distance (0.78 Å). So this value isn't comparable with an intact ion's.", "ωB97M-V": 7.02, "PBE0-D3(BJ)": 7.07, "r²SCAN-D4": 7.18, "B2GP-PLYP-D3(BJ)": 7.03, "CCSD(T)": 7.11}, {"member": "NbMe2 (X = Me)", "ωB97M-V": 6.64, "PBE0-D3(BJ)": 6.67, "r²SCAN-D4": 6.62, "B2GP-PLYP-D3(BJ)": 6.59, "CCSD(T)": 6.69}, {"member": "NbF2 (X = F)", "ωB97M-V": 7.93, "PBE0-D3(BJ)": 8.12, "r²SCAN-D4": 8.28, "B2GP-PLYP-D3(BJ)": 8.08, "CCSD(T)": 8.16}, {"member": "NbCl2 (X = Cl)", "ωB97M-V": 8.03, "PBE0-D3(BJ)": 8.05, "r²SCAN-D4": 8.0, "B2GP-PLYP-D3(BJ)": 8.03, "CCSD(T)": 8.13}, {"member": "NbBr2 (X = Br)", "ωB97M-V": 7.92, "PBE0-D3(BJ)": 7.88, "r²SCAN-D4": 7.82, "B2GP-PLYP-D3(BJ)": 7.83, "CCSD(T)": 7.97}, {"member": "NbI2 (X = I)", "ωB97M-V": 7.73, "PBE0-D3(BJ)": 7.62, "r²SCAN-D4": 7.55, "B2GP-PLYP-D3(BJ)": 7.5, "CCSD(T)": 7.66}, {"member": "Nb(NH2)2 (X = NH2, amido)", "ωB97M-V": 6.33, "PBE0-D3(BJ)": 6.33, "r²SCAN-D4": 6.27, "B2GP-PLYP-D3(BJ)": 6.28, "CCSD(T)": 6.37}, {"member": "Nb(NMe2)2 (X = NMe2, dimethylamido)", "ωB97M-V": 5.64, "PBE0-D3(BJ)": 5.61, "r²SCAN-D4": 5.55, "B2GP-PLYP-D3(BJ)": 5.49, "CCSD(T)": 5.59}, {"member": "Nb(NEt2)2 (X = NEt2, diethylamido)", "note": "Nb(NEt2)2⁺ has 1 new Nb–C contact at a bonding distance (2.66 Å). So this value isn't comparable with an intact ion's.", "ωB97M-V": 5.47, "PBE0-D3(BJ)": 5.47, "r²SCAN-D4": 5.42, "B2GP-PLYP-D3(BJ)": 5.36}, {"member": "Nb(OH)2 (X = OH, hydroxo)", "ωB97M-V": 6.91, "PBE0-D3(BJ)": 7.1, "r²SCAN-D4": 7.34, "B2GP-PLYP-D3(BJ)": 7.05, "CCSD(T)": 7.17}, {"member": "Nb(OMe)2 (X = OMe, methoxo)", "ωB97M-V": 6.58, "PBE0-D3(BJ)": 6.76, "r²SCAN-D4": 6.97, "B2GP-PLYP-D3(BJ)": 6.66, "CCSD(T)": 6.8}, {"member": "Nb(OEt)2 (X = OEt, ethoxo)", "ωB97M-V": 6.46, "PBE0-D3(BJ)": 6.52, "r²SCAN-D4": 6.45, "B2GP-PLYP-D3(BJ)": 6.43, "CCSD(T)": 6.55}, {"member": "Nb(SH)2 (X = SH, sulfanyl)", "ωB97M-V": 7.35, "PBE0-D3(BJ)": 7.29, "r²SCAN-D4": 7.22, "B2GP-PLYP-D3(BJ)": 7.2, "CCSD(T)": 7.33}], "agreement": {"margin": 0.05, "all methods": {"on_each_member's_sign": {"agree": 13, "disagree": 0}, "on_each_pair's_order": {"agree": 72, "disagree": 4, "too_close_to_tell": 2}}, "PBE0-D3(BJ) against ωB97M-V": {"on_each_member's_sign": {"agree": 13, "disagree": 0}, "on_each_pair's_order": {"agree": 74, "disagree": 2, "too_close_to_tell": 2}, "mean_difference": 0.0369, "mean_absolute_difference_as_percent_of_the_mean_size": 1.1, "mean_absolute_difference_in_changes_between_members_as_percent_of_their_mean_size": 11.1}, "r²SCAN-D4 against ωB97M-V": {"on_each_member's_sign": {"agree": 13, "disagree": 0}, "on_each_pair's_order": {"agree": 72, "disagree": 4, "too_close_to_tell": 2}, "mean_difference": 0.0508, "mean_absolute_difference_as_percent_of_the_mean_size": 2.2, "mean_absolute_difference_in_changes_between_members_as_percent_of_their_mean_size": 23.0}, "B2GP-PLYP-D3(BJ) against ωB97M-V": {"on_each_member's_sign": {"agree": 13, "disagree": 0}, "on_each_pair's_order": {"agree": 74, "disagree": 1, "too_close_to_tell": 3}, "mean_difference": -0.0369, "mean_absolute_difference_as_percent_of_the_mean_size": 1.4, "mean_absolute_difference_in_changes_between_members_as_percent_of_their_mean_size": 13.4}, "CCSD(T) against ωB97M-V": {"on_each_member's_sign": {"agree": 12, "disagree": 0}, "on_each_pair's_order": {"agree": 62, "disagree": 2, "too_close_to_tell": 2}, "mean_difference": 0.0825, "mean_absolute_difference_as_percent_of_the_mean_size": 1.5, "mean_absolute_difference_in_changes_between_members_as_percent_of_their_mean_size": 14.1}}}, {"quantity": "the adiabatic electron affinity, in eV", "methods_and_checks": ["Single points in PySCF, in a triple-zeta basis with diffuse functions (quadruple zeta for CCSD(T)), on ωB97X-D3(BJ) structures, with a shared spin–orbit shift and, unless the value is vertical, zero-point energy. A member may never have been made. Each ion has the lowest form that any start reached. Other isomers weren't searched for, and may lie lower. The check that follows covers only the members that are marked as within it. On 36 measured adiabatic electron affinities of transition metals' compounds (mostly oxides and carbonyls, with only two halides), ωB97M-V is off by a mean of 0.20 eV (9.8%), which passes the limit of 12% that was set beforehand, as do its trends."], "members": [{"member": "NbH2 (X = H)", "ωB97M-V": 0.94, "PBE0-D3(BJ)": 1.05, "r²SCAN-D4": 1.11, "B2GP-PLYP-D3(BJ)": 0.86, "CCSD(T)": 0.99}, {"member": "NbMe2 (X = Me)", "note": "The triplet of NbMe2⁻ lies too close to its quintet to be sure of its spin.", "ωB97M-V": 0.58, "PBE0-D3(BJ)": 0.65, "r²SCAN-D4": 0.7, "B2GP-PLYP-D3(BJ)": 0.54, "CCSD(T)": 0.66}, {"member": "NbF2 (X = F)", "ωB97M-V": 1.11, "PBE0-D3(BJ)": 0.82, "r²SCAN-D4": 0.71, "B2GP-PLYP-D3(BJ)": 1.0, "CCSD(T)": 1.11}, {"member": "NbCl2 (X = Cl)", "note": "The methods disagree on the spin of NbCl2⁻: the quintet is lower in PBE0-D3(BJ) and r²SCAN-D4, by up to 0.48 eV. The relaxed NbCl2⁻ is taken as the triplet in every method. The methods disagree on the spin of NbCl2⁻: the singlet is lower in r²SCAN-D4, by up to 0.03 eV. The relaxed NbCl2⁻ is taken as the triplet in every method.", "ωB97M-V": 1.46, "PBE0-D3(BJ)": 1.08, "r²SCAN-D4": 0.93, "B2GP-PLYP-D3(BJ)": 1.31, "CCSD(T)": 1.37}, {"member": "NbBr2 (X = Br)", "note": "The triplet of NbBr2⁻ lies too close to its quintet to be sure of its spin.", "ωB97M-V": 1.65, "PBE0-D3(BJ)": 1.69, "r²SCAN-D4": 1.66, "B2GP-PLYP-D3(BJ)": 1.57, "CCSD(T)": 1.61}, {"member": "NbI2 (X = I)", "ωB97M-V": 2.04, "PBE0-D3(BJ)": 2.02, "r²SCAN-D4": 1.99, "B2GP-PLYP-D3(BJ)": 1.88, "CCSD(T)": 1.94}, {"member": "Nb(NH2)2 (X = NH2, amido)", "note": "In the reference determinant of CCSD(T), Nb(NH2)2⁻ is a mixture of spins (⟨S²⟩ is 2.28, against 2.00 for a pure triplet), which makes CCSD(T) and B2GP-PLYP-D3(BJ) less sure.", "ωB97M-V": 0.47, "PBE0-D3(BJ)": 0.27, "r²SCAN-D4": 0.23, "B2GP-PLYP-D3(BJ)": 0.34, "CCSD(T)": 0.54}, {"member": "Nb(NMe2)2 (X = NMe2, dimethylamido)", "note": "In the reference determinant of CCSD(T), Nb(NMe2)2⁻ is a mixture of spins (⟨S²⟩ is 2.31, against 2.00 for a pure triplet), which makes CCSD(T) and B2GP-PLYP-D3(BJ) less sure.", "ωB97M-V": 0.36, "PBE0-D3(BJ)": 0.15, "r²SCAN-D4": 0.13, "B2GP-PLYP-D3(BJ)": 0.14, "CCSD(T)": 0.38}, {"member": "Nb(NEt2)2 (X = NEt2, diethylamido)", "note": "In the reference determinant of B2GP-PLYP-D3(BJ), Nb(NEt2)2⁻ is a mixture of spins (⟨S²⟩ is 2.73, against 2.00 for a pure triplet), which makes B2GP-PLYP-D3(BJ) less sure.", "ωB97M-V": 0.32, "PBE0-D3(BJ)": 0.11, "r²SCAN-D4": 0.1, "B2GP-PLYP-D3(BJ)": 0.02}, {"member": "Nb(OH)2 (X = OH, hydroxo)", "note": "In the reference determinant of CCSD(T), Nb(OH)2⁻ is a mixture of spins (⟨S²⟩ is 2.23, against 2.00 for a pure triplet), which makes CCSD(T) and B2GP-PLYP-D3(BJ) less sure.", "ωB97M-V": 0.51, "PBE0-D3(BJ)": 0.26, "r²SCAN-D4": 0.2, "B2GP-PLYP-D3(BJ)": 0.34, "CCSD(T)": 0.49}, {"member": "Nb(OMe)2 (X = OMe, methoxo)", "note": "In the reference determinant of B2GP-PLYP-D3(BJ), Nb(OMe)2⁻ is a mixture of spins (⟨S²⟩ is 2.31, against 2.00 for a pure triplet), which makes B2GP-PLYP-D3(BJ) less sure.", "ωB97M-V": 0.57, "PBE0-D3(BJ)": 0.31, "r²SCAN-D4": 0.25, "B2GP-PLYP-D3(BJ)": 0.4, "CCSD(T)": 0.54}, {"member": "Nb(OEt)2 (X = OEt, ethoxo)", "note": "In the reference determinant of B2GP-PLYP-D3(BJ), Nb(OEt)2⁻ is a mixture of spins (⟨S²⟩ is 2.29, against 2.00 for a pure triplet), which makes B2GP-PLYP-D3(BJ) less sure.", "ωB97M-V": 0.59, "PBE0-D3(BJ)": 0.31, "r²SCAN-D4": 0.25, "B2GP-PLYP-D3(BJ)": 0.4, "CCSD(T)": 0.56}, {"member": "Nb(SH)2 (X = SH, sulfanyl)", "note": "The triplet of Nb(SH)2⁻ lies too close to its quintet to be sure of its spin.", "ωB97M-V": 1.43, "PBE0-D3(BJ)": 1.49, "r²SCAN-D4": 1.46, "B2GP-PLYP-D3(BJ)": 1.38, "CCSD(T)": 1.45}], "agreement": {"margin": 0.05, "all methods": {"on_each_member's_sign": {"agree": 12, "disagree": 0, "too_close_to_tell": 1}, "on_each_pair's_order": {"agree": 65, "disagree": 2, "too_close_to_tell": 11}}, "PBE0-D3(BJ) against ωB97M-V": {"on_each_member's_sign": {"agree": 13, "disagree": 0}, "on_each_pair's_order": {"agree": 66, "disagree": 1, "too_close_to_tell": 11}, "mean_difference": -0.14, "mean_absolute_difference_as_percent_of_the_mean_size": 19.8, "mean_absolute_difference_in_changes_between_members_as_percent_of_their_mean_size": 30.0}, "r²SCAN-D4 against ωB97M-V": {"on_each_member's_sign": {"agree": 13, "disagree": 0}, "on_each_pair's_order": {"agree": 65, "disagree": 2, "too_close_to_tell": 11}, "mean_difference": -0.178, "mean_absolute_difference_as_percent_of_the_mean_size": 24.7, "mean_absolute_difference_in_changes_between_members_as_percent_of_their_mean_size": 39.4}, "B2GP-PLYP-D3(BJ) against ωB97M-V": {"on_each_member's_sign": {"agree": 12, "disagree": 0, "too_close_to_tell": 1}, "on_each_pair's_order": {"agree": 72, "disagree": 0, "too_close_to_tell": 6}, "mean_difference": -0.142, "mean_absolute_difference_as_percent_of_the_mean_size": 15.4, "mean_absolute_difference_in_changes_between_members_as_percent_of_their_mean_size": 13.1}, "CCSD(T) against ωB97M-V": {"on_each_member's_sign": {"agree": 12, "disagree": 0}, "on_each_pair's_order": {"agree": 58, "disagree": 0, "too_close_to_tell": 8}, "mean_difference": -0.00583, "mean_absolute_difference_as_percent_of_the_mean_size": 4.7, "mean_absolute_difference_in_changes_between_members_as_percent_of_their_mean_size": 10.6}}}, {"quantity": "the peak of the total cross section for ionisation by electrons, in Å²", "methods_and_checks": ["The binary-encounter-Bethe (BEB) model, on PySCF's Hartree–Fock orbitals with its threshold moved to DFT's ionisation energy, or on G₀W₀'s levels from ωB97X-D3(BJ). Both have core potentials beyond Ne. On 1 measured peak cross section of a transition metal's compound, BEB on Hartree–Fock's levels is off by 0.30 Å² (2.0%), but that is too few to judge."], "members": [{"member": "NbH2 (X = H)", "BEB on Hartree–Fock's levels": 7.01, "BEB on G₀W₀'s levels": 7.84}, {"member": "NbMe2 (X = Me)", "BEB on Hartree–Fock's levels": 12.3, "BEB on G₀W₀'s levels": 14.0}, {"member": "NbF2 (X = F)", "BEB on Hartree–Fock's levels": 6.33, "BEB on G₀W₀'s levels": 7.56}, {"member": "NbCl2 (X = Cl)", "BEB on Hartree–Fock's levels": 11.0, "BEB on G₀W₀'s levels": 12.4}, {"member": "NbBr2 (X = Br)", "BEB on Hartree–Fock's levels": 12.7, "BEB on G₀W₀'s levels": 14.3}, {"member": "NbI2 (X = I)", "BEB on Hartree–Fock's levels": 15.3, "BEB on G₀W₀'s levels": 17.0}, {"member": "Nb(NH2)2 (X = NH2, amido)", "BEB on Hartree–Fock's levels": 11.0, "BEB on G₀W₀'s levels": 12.9}, {"member": "Nb(NMe2)2 (X = NMe2, dimethylamido)", "BEB on Hartree–Fock's levels": 21.5, "BEB on G₀W₀'s levels": 25.1}, {"member": "Nb(NEt2)2 (X = NEt2, diethylamido)", "BEB on Hartree–Fock's levels": 31.6, "BEB on G₀W₀'s levels": 36.9}, {"member": "Nb(OH)2 (X = OH, hydroxo)", "BEB on Hartree–Fock's levels": 8.8, "BEB on G₀W₀'s levels": 10.5}, {"member": "Nb(OMe)2 (X = OMe, methoxo)", "BEB on Hartree–Fock's levels": 13.9, "BEB on G₀W₀'s levels": 16.3}, {"member": "Nb(OEt)2 (X = OEt, ethoxo)", "BEB on Hartree–Fock's levels": 18.9, "BEB on G₀W₀'s levels": 22.0}, {"member": "Nb(SH)2 (X = SH, sulfanyl)", "BEB on Hartree–Fock's levels": 13.3, "BEB on G₀W₀'s levels": 15.1}], "agreement": {"BEB on G₀W₀'s levels against BEB on Hartree–Fock's levels": {"on_each_member's_sign": {"agree": 13, "disagree": 0}, "on_each_pair's_order": {"agree": 77, "disagree": 0, "too_close_to_tell": 1}, "mean_difference": 2.17, "mean_absolute_difference_as_percent_of_the_mean_size": 15.4, "mean_absolute_difference_in_changes_between_members_as_percent_of_their_mean_size": 17.0}}}, {"quantity": "the mean static electronic polarisability, in Å³", "methods_and_checks": ["ωB97M-V without its VV10 term, in PySCF, with all electrons in x2c-TZVPPall and diffuse functions. The polarisability is the electronic part alone, from the dipole in small static fields. The check that follows covers only the members that are marked as within it. On 16 measured polarisabilities (of hydrides, halides, three metallocenes and OsO4), ωB97M-V is off by a mean of 0.31 Å³ (3.6%), which passes the limit of 6% that was set beforehand, as do its trends."], "members": [{"member": "NbH2 (X = H)", "note": "It has no value, since the dipole didn't change linearly with the field."}, {"member": "NbMe2 (X = Me)", "ωB97M-V": 13.6}, {"member": "NbF2 (X = F)", "ωB97M-V": 7.82}, {"member": "NbCl2 (X = Cl)", "ωB97M-V": 11.2}, {"member": "NbBr2 (X = Br)", "ωB97M-V": 13.4}, {"member": "NbI2 (X = I)", "ωB97M-V": 17.7}, {"member": "Nb(NH2)2 (X = NH2, amido)", "ωB97M-V": 12.2}, {"member": "Nb(NMe2)2 (X = NMe2, dimethylamido)", "ωB97M-V": 20.1}, {"member": "Nb(NEt2)2 (X = NEt2, diethylamido)", "ωB97M-V": 26.8}, {"member": "Nb(OH)2 (X = OH, hydroxo)", "ωB97M-V": 9.72}, {"member": "Nb(OMe)2 (X = OMe, methoxo)", "ωB97M-V": 14.4}, {"member": "Nb(OEt)2 (X = OEt, ethoxo)", "ωB97M-V": 18.2}, {"member": "Nb(SH)2 (X = SH, sulfanyl)", "ωB97M-V": 14.6}]}]}